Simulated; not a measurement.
{"formula": "SrSiO3", "space_group": "C2/c", "property": "point defect", "of": {"defect": "La on Sr's site", "site": ["Sr", "8f", 0.0869, 0.2404, 0.4991]}, "method": {"name": "r²SCAN supercell at one k-point, searched from several starting structures in PBEsol, corrected for its size, and set against HSE06's band edges", "program": "VASP 6.6.1, with our DFT code for the band edges and the permittivity, and pydefect 0.10.1 for the correction", "known_error": "Twenty donors' levels were 0.15 eV from measured ones on average, but the seven deeper than 0.1 eV were 0.4 off and the worst 1.4; formation energies were 0.5 eV off for Schottky and Frenkel pairs, nearly all in halides, and a like calculation of neutral oxygen vacancies was 0.8 eV off."}, "notes": ["The remaining notes are on the crystal's structure and ground state.", "The gap in r²SCAN is typically 20 to 30% too narrow, by our tests."], "caution": "Some of these results are doubtful; see the notes after them.", "values": {"host_band_gap_eV": 6.42, "stable_charges": [1, 0], "further_charges_may_be_stable": true, "transition_levels": [{"charges": "+1/0", "above_valence_band_eV": null, "below_conduction_band_eV": null}], "formation_energy_with_fermi_level_at_valence_band_top_eV": {"+1": -4.23, "0": null, "-1": 7.89}, "formation_energy_with_fermi_level_in_mid_gap_eV": -1.02, "growth_for_these_energies": {"favours_the_defect": "most", "chemical_potentials_from_elements_at_0_K_eV": {"La": -3.19, "Sr": -2.64}, "in_equilibrium_with": ["elemental Si", "solid La₂Si₂O₇ from the Materials Project", "solid SrLa₄Si₃O₁₃ from the Materials Project"]}, "unpaired_electrons": {"+1": 0, "0": 1}}, "structure": {"cell": {"a": 12.346, "b": 7.152, "c": 10.892, "beta": 111.61}, "sites": [["Sr", "4c", 0.25, 0.25, 0], ["Sr", "8f", 0.0869, 0.2404, 0.4991], ["Si", "4e", 0, 0.8316, 0.25], ["Si", "8f", 0.1239, 0.4579, 0.2463], ["O", "4e", 0, 0.3686, 0.25], ["O", "8f", 0.0472, 0.0654, 0.8892], ["O", "8f", 0.1067, 0.3105, 0.7482], ["O", "8f", 0.127, 0.4079, 0.105], ["O", "8f", 0.2224, 0.4059, 0.3846]], "relaxed_in": "r²SCAN", "starting_structure": "a measured one from the Crystallography Open Database"}, "ground_state": {"method": "r²SCAN", "program": "our DFT code", "energy_above_hull_meV_per_atom": 0, "magnetic_order": "none"}, "notes_on_the_results": {"notes": ["Charges from +1 to −1 were calculated, in a supercell of 90 atoms whose images lie 10.9 Å apart. There, at one mean-value k-point, away from Γ, VASP relaxed ten defect structures with PBEsol, and then, with r²SCAN, the best at each charge that the defect held. A relaxation stops, often at its first step in the second functional, once it is predicted to gain under 4 meV more in the first or 8 meV in the second, and that gain is counted. One that runs out of steps may have up to 50 meV left. The size correction (after Kumagai and Oba) uses a static permittivity of 6.4 to 7.6 by axis. Of two sites it is on the one that is lowest at a charge of +1, by 0.03 eV in PBEsol. Its other charges were started only there, and on another site its levels may differ.", "Aligned by the mean electrostatic potential, HSE06's valence-band top lies 0.80 eV below r²SCAN's, and its conduction-band bottom 0.29 eV above r²SCAN's, whose gap is 5.32 eV with the supercell's settings. Unless it is said below, a deep level stays put while those edges move, so its depth changes by that edge's shift.", "It isn't known whether the defect can turn negative.", "At a charge of +1, it has 8 O at 2.38 to 2.67 Å, where Sr had 8 O at 2.45 to 2.74 Å. At a charge of 0 the defect has the localised electron. 100% of its orbital is on one La. The La's 8 bonds to O, of 2.38 to 2.67 Å, lengthen by between 0.06 and 0.17 Å.", "At a charge of −1 it or the atoms near it can rearrange, but the best such structure that was found misses being stable by 0.76 eV where it comes nearest: it has 6 O at 2.37 to 2.71 Å, where Sr had 8 O at 2.45 to 2.74 Å (of which 2 O are now 2.91 to 4.41 Å away), and lies 0.3 Å off the site, and one O atom has moved 1.8 Å away from the defect's site.", "The following capture's numbers are only for information, and aren't settled, since the energy of one of its two charges isn't. At a charge of 0 the defect can capture a hole from the valence-band top, which frees 4.94 eV. The atoms then move, by 2.6 amu^½ Å in mass-weighted distance, and give 1.22 eV to phonons, so the emission peaks at 3.72 eV. Of that relaxation, 0.44 eV is the correction for the cell's size, mostly for the ions' polarisation beyond it. The motion and its forces are only those within the cell. By the forces that set off that motion, the phonons' mean energy is 66 meV, and so the Huang–Rhys factor is 18. That makes the band 0.67 eV wide at half its height in the cold, and 0.72 eV at 300 K. The two states' parabolas cross 2.8 eV up, which is the classical barrier to capture without light. Any error in HSE06's gap passes into these energies.", "Where La has a partly filled d or f shell, its levels are less sure, since r²SCAN misplaces such a shell. At a charge of −1 the extra electrons spread widely from each of the search's usual starting structures that settled in PBEsol, whose conduction band lies too low. So four distorted starting structures were relaxed again at a k-point where that band lies 0.67 eV higher. The lowest structure that kept those electrons localised was relaxed in r²SCAN at the usual k-point, and kept them there too.", "At a charge of 0 the electron settles on La, whose empty 4f levels r²SCAN puts too low, so that charge's energy and levels aren't settled.", "These numbers aren't settled, and are only for information. With the Fermi level at the valence-band top, the formation energy came out at 0.71 eV at a charge of 0. A localised carrier's energy is from an orbital of the distorted cell without it, and moves with its band edge from r²SCAN to HSE06. Counted from the valence-band top, the runs put the level (+1/0) at 4.94 eV.", "O₂ is taken as no richer than at 1000 K and 1 bar, and all else is at 0 K. With the Fermi level less than 4.23 eV above the valence-band top its energy is below zero, so it would form until it had pushed the Fermi level back.", "Only the nearest neighbours are listed, so longer bonds may be left out. HSE06 often makes so wide a gap too narrow, by a few tenths of an eV or, in the widest, by over 2 eV, so levels may lie further from one edge or both than is given, and one just inside the true gap may be missed. The edges' error also passes into the formation energies of charged states, and of those with a shallow or localised carrier."]}, "run_times": {"this_property": ["Our DFT code, r²SCAN single point (30 atoms, 24 k-points): 13 s on 4 vCPUs (AMD EPYC).", "Our DFT code, HSE06 single point with band energies (30 atoms, 15 k-points, bands at 1 k-point): 87 s on 16 vCPUs (AMD EPYC).", "Our DFT code, r²SCAN single point with band energies (30 atoms, 48 k-points, bands at 4 k-points): 8 s on 16 vCPUs (AMD EPYC).", "Our DFT code, r²SCAN DFPT Γ-point phonons, permittivity and Born charges with their ground state (30 atoms, 24 k-points, further k-points of its own for the field's response): 66 s on 16 vCPUs (AMD EPYC).", "pydefect, finite-size charge corrections, 16 runs: 2 to 4 s each on 4 vCPUs, summing to 44 s.", "Its runs, timed or not, include those on the perfect crystal, and any on an element, but not those behind its hull of competing phases."]}}